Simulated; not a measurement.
{"formula": "GaPuCl5", "space_group": "C2/c", "property": "refractive index and optical absorption", "method": {"name": "r²SCAN+rVV10 by independent particles, moved to HSE06's gap, without excitons, local fields, phonons or spin–orbit coupling", "program": "dft", "known_error": "We have no test on magnets, and in our tests on 54 other crystals with direct gaps over 1.2 eV, it missed the refractive index measured below the gap by 3% on average."}, "notes": ["In a magnet one shift for all transitions is crude, and those within an ion's own shell, which colour many such crystals, are missing. With Pu, spin–orbit coupling could lower the edge by anything from almost nothing to about 1.2 eV, and no value from this spectrum is corrected for that. If p, d or f levels of Pu form a band edge, spin–orbit coupling mixes them, which can brighten a weak or forbidden transition, though not one that parity forbids. r²SCAN+rVV10 misplaces the f levels of Pu, so the transitions from or to them are unreliable.", "Spin–orbit coupling, which is left out, splits a partly filled f shell, and may change the gap and this spectrum markedly.", "The onsets share the error of HSE06's gap. We have no test on such magnets, and in our tests on four magnetic dioxides of actinides HSE06 missed the measured gap by 0.3 eV on average.", "The remaining notes are on the crystal's structure and ground state.", "A partly filled 5f shell has several states in r²SCAN, and a calculation can end in one that is up to 0.1 eV per atom above the lowest, with another gap and another ranking of the magnetic orders.", "r²SCAN puts the filled 5f levels of plutonium too high and the empty ones too low, so the real gap may be much wider than r²SCAN's, as it was by 1.5 to 2 eV in our tests of three dioxides.", "The ground state's two gaps alone don't show whether spin–orbit coupling has inverted the bands.", "With spin–orbit coupling a gap in r²SCAN+rVV10 is usually too narrow, unless the bands are inverted, so it needn't be nearer the real one than the gap without.", "r²SCAN+rVV10 can choose the wrong magnetic order, or give one to a crystal that really has none."], "caution": "Some of these results are doubtful; see the notes after them.", "values": {"refractive_index_at_long_wavelengths": 2.3, "electronic_permittivity": 5.52, "refractive_index_at_589_nm": 1.68, "refractive_index_at_589_nm_by_polarisation": {"perpendicular to the bc plane": 0.74, "along b": 2.09, "along c": 2.21}, "birefringence_at_long_wavelengths": 0.995, "birefringence_at_589_nm": 1.472, "abbe_number": null, "onset_of_direct_absorption_at_1_per_μm_eV": 1.07, "onset_above_band_gap_eV": 0.2, "onset_of_direct_absorption_at_10_per_μm_eV": 1.22, "direct_absorption_at_589_nm_per_μm": 4.5, "efficiency_of_an_ideal_solar_cell_0.5_μm_thick_by_direct_absorption_percent": 22.9}, "structure": {"cell": {"a": 11.06, "b": 8.445, "c": 10.349, "beta": 118.71}, "sites": [["Ga", "4e", 0, 0.5245, 0.25], ["Pu", "4a", 0, 0, 0], ["Cl", "4e", 0, 0.0986, 0.25], ["Cl", "8f", 0.0536, 0.307, 0.9484], ["Cl", "8f", 0.2689, 0.0714, 0.6737]], "relaxed_in": "r²SCAN+rVV10", "starting_structure": "a guess, made by putting other elements into a known structure and scaling its cell"}, "ground_state": {"method": "r²SCAN+rVV10", "program": "dft", "energy_above_hull_meV_per_atom": 245, "magnetic_order": "antiferromagnetic", "kind_of_order_is_decided_in_this_method": false}, "notes_on_the_results": {"notes": ["Every transition is moved up by 0.34 eV, which makes the least direct gap 0.87 eV, as in HSE06. That is also its band gap.", "The transition across r²SCAN+rVV10's least direct gap is forbidden or nearly so: its Kane energy 2|p|²/m is under 0.01 eV. No transition at that point up to 3.0 eV higher has a mean Kane energy of 1 eV.", "The polarisations' onsets lie close together: their spread, from where one reaches 1 per μm to where all do, is 0.06 eV.", "Up to 8 eV, the mean ε₂, smoothed by 0.1 eV, has peaks of 11 at 1.3 eV, 1.2 at 2.2 eV, 2.2 at 4.3 eV and 3.3 at 7.7 eV.", "Light of 589 nm lies above the direct gap, so the index there is the real part of a complex one, which we haven't tested and which can change fast with the wavelength. The mean index rises by 0.2521 from 656 to 486 nm, for an Abbe number of 2.7, which doesn't count, since the crystal absorbs at or near those wavelengths.", "The mean indices, the absorption, its onsets and the efficiency are from n and k averaged over the three principal polarisations, whose permittivities are the eigenvalues of the complex tensor. The electronic permittivity is the mean of those eigenvalues in the static limit, and so needn't be the mean index squared. At 589 nm the three polarisations have indices of 0.74, 2.09 and 2.21, and coefficients 4πk/λ of 0.93, 7.3 and 5.3 per μm. Where the polarisations differ much, a real film or powder can be far from their mean, depending on its grains' size and orientation.", "Sunlight (AM1.5G) offers 52.1 mA/cm² above the band gap of 0.87 eV, of which a film 500 nm thick on a mirror, with no reflection at its front, absorbs 42.7. With only the radiative loss of a perfect absorber with that gap, a film's efficiency would be 22.9%.", "At photon energies where a polarisation has a negative ε₁ and an ε₂ under 0.05, it reflects light and hardly absorbs it, so its k counts as zero in the absorption, the onsets and the efficiency.", "The remaining notes are on the crystal's structure and ground state.", "The crystal's relaxation moved far from the starting structure.", "Started from a learned potential's guess instead, DFT relaxes the crystal into another form, with space group C2 and 26.97 Å³ per atom, which is 140 meV per atom lower, and which the energy above the hull doesn't count.", "The ground state's moments on plutonium are the spins alone, without the orbital moments that spin–orbit coupling brings. The real moments on plutonium, and their order, may be quite different, or they may vanish."]}, "run_times": {"this_property": ["HSE06 single point with band energies, 2 runs (28 atoms, 8 k-points, bands at 7 k-points, spin-polarised): 13 to 17 min each on 32 vCPUs (AMD EPYC).", "PBEsol+U single point, with its SCF unconverged (28 atoms, 6 k-points, spin-polarised): 2.3 min on 4 vCPUs (AMD EPYC).", "PBEsol+U single point, 2 runs (28 atoms, 6 k-points, spin-polarised): 19 s to 6.4 min each on 4 vCPUs (AMD EPYC).", "PBEsol+U search for the lowest filling of the orbitals (28 atoms, 6 k-points, spin-polarised, light settings): 5.5 min on 4 vCPUs (AMD EPYC).", "r²SCAN+rVV10 single point with independent-particle optics, 2 runs (28 atoms, 48 k-points, spin-polarised): 4.5 min (1 k-point for the optics, 92 empty bands) and 63 min (196 empty bands, k·p interpolation between the k-points) on 16 vCPUs (AMD EPYC).", "Together these used 35 vCPU-hours."]}}